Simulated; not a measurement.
{"material": "amorphous Si₀.₈Al₀.₂O₁.₉ on Si", "family": "amorphous insulators on silicon, germanium and other cubic channels", "design": {"channel": "Si", "host": "Si", "guest": "Al", "share": 0.2, "nitrogen": 0}, "what": "one periodic stack of amorphous Si₀.₈Al₀.₂O₁.₉ and Si(001), with two interfaces", "formula": "Al8O92Si120", "method": "A stack is periodic, with two abrupt interfaces on Si(001), and has no native oxide, interlayer, hydrogen or fixed charge. The insulator has just enough extra anions to take the electrons of the faces' cut bonds. The insulator was melted and quenched between the faces by the learned potential PET-MAD, with every mass set to 25 u, under restraints that keep the channel whole, its back bonds free of anions, the anions apart and the film unpolarised. Then r²SCAN relaxed it for up to about eight steps at one k-point, with the channel's inner planes held, and lined up the two sides by the potentials at their atoms. The insulator's edges are medians over 6 cells of the glass alone, which PET-MAD quenched and r²SCAN relaxed. They are from PBE0 with 1/ε∞ of exact exchange, in one snapshot of PET-MAD's zero-point and 300 K vibrations. The channel's edges are HSE06's at r²SCAN's lattice, with the valence edge raised as spin–orbit coupling raises r²SCAN's. The code is our DFT code, but for the channel's lattice and spin–orbit shift and the glass's ε∞, which are VASP's.", "check_against_measurements": {"summary": "This method failed its check, against internal photoemission from one group on 12 channels and photoemission from seven groups on silicon. Between channels, a change in the insulator's conduction edge over the channel's valence edge was 0.68 eV off (root mean square), where 0.5 was allowed and predicting no change gives 0.70. A change of insulator was 0.69 eV off for electrons, against 0.64, and 0.87 for holes, against 0.92. Without silica, both were about twice as far off as predicting no change. Against internal photoemission, the conduction edges of insulators other than silica lay 0.5 eV too low on silicon, on average, and 0.5 eV too high on germanium. Barriers for holes were 0.7 eV too high on average, and Al₂O₃'s and HfO₂'s on silicon 0.9 to 2.3 eV too high. Nine of the alloy channels weren't compared, SiGe among them. The channel's gap, which the barrier for electrons subtracts, is unchecked, as are the density, the permittivity and the bonds.", "properties": {}}, "caveats": ["The potential feels no long-range field, and it sets where the ions near the interface end up, and so the interface's dipole. Melting eight pairs again in r²SCAN moved their mean barriers by up to 0.7 eV, and the standard errors leave that out.", "A stack has a gap if r²SCAN gives it over 0.3 eV at its one k-point. The others are averaged in, and the mean is unsound if they are the majority.", "By our own rule, a cell is partly crystallised if its cations' strongest Bragg peak is over half a perfect crystal's. Glassy ones have 0.15 to 0.4 of it, and some lie between.", "The hybrid's gaps of these glasses can miss those of real films by about 2 eV either way. Silica's is 9.9 eV against a measured 8.9 (Afanas'ev and Stesmans, 2000)."], "against_photoemission": "This very pair wasn't compared. In the check's SiO₂ on Si, the insulator's conduction edge over the channel's valence edge is 0.11 eV below the median of 3 series of measurements (whose values span 0.2 eV), and the barrier for holes is 1.13 eV above the median of 5 series of measurements (whose values span 0.5 eV). This design may miss by another amount.", "this_stack": {"electron_barrier_ev": 2.618, "hole_barrier_ev": 5.241, "r2scan_gap_at_one_k_point_ev": 0.722}, "mean_of_all_stacks": {"electron_barrier_ev": 2.781, "hole_barrier_ev": 5.078, "percent_with_a_gap": 80.0}, "partly_crystallised": false, "strongest_bragg_peak_of_the_cations": 0.182, "mean_atom_of_the_channel_faces": {"bonds_to_insulator_anions": 1.938, "bonds_to_insulator_cations": 0.0, "bonds_along_the_face": 0.0, "share_with_under_four_bonds": 0.062}, "largest_force_left_ev_angstrom": 0.088, "quench_ps": 13.8, "structure_from_learned_potential": {"lattice_angstrom": [[10.88, 0.0, 0.0], [0.0, 10.88, 0.0], [0.0, 0.0, 31.201]], "sites_fractional": [["Si", 0.9722, 0.9961, 0.4348], ["Si", 0.284, 0.2794, 0.4374], ["Si", 0.9746, 0.4868, 0.4366], ["Si", 0.2522, 0.7364, 0.4358], ["Si", 0.4965, 0.9933, 0.4407], ["Si", 0.76, 0.2837, 0.4302], ["Si", 0.4969, 0.4829, 0.4272], ["Si", 0.7914, 0.7673, 0.4436], ["Si", 0.1262, 0.3776, 0.397], ["Si", 0.3768, 0.123, 0.3959], ["Si", 0.1258, 0.8786, 0.3963], ["Si", 0.3849, 0.6329, 0.3903], ["Si", 0.6298, 0.3797, 0.3824], ["Si", 0.8644, 0.1287, 0.3909], ["Si", 0.6318, 0.8687, 0.4005], ["Si", 0.8809, 0.6333, 0.3919], ["Si", 0.0021, 0.2518, 0.3505], ["Si", 0.2502, 0.9997, 0.3508], ["Si", 0.0065, 0.7557, 0.349], ["Si", 0.2505, 0.5025, 0.3503], ["Si", 0.4991, 0.2449, 0.3476], ["Si", 0.7434, 0.9978, 0.35], ["Si", 0.5083, 0.7573, 0.3493], ["Si", 0.758, 0.5108, 0.3462], ["Si", 0.125, 0.125, 0.3051], ["Si", 0.375, 0.375, 0.3051], ["Si", 0.125, 0.625, 0.3051], ["Si", 0.375, 0.875, 0.3051], ["Si", 0.625, 0.125, 0.3051], ["Si", 0.875, 0.375, 0.3051], ["Si", 0.625, 0.625, 0.3051], ["Si", 0.875, 0.875, 0.3051], ["Si", 0.0, 0.0, 0.2615], ["Si", 0.25, 0.25, 0.2615], ["Si", 0.0, 0.5, 0.2615], ["Si", 0.25, 0.75, 0.2615], ["Si", 0.5, 0.0, 0.2615], ["Si", 0.75, 0.25, 0.2615], ["Si", 0.5, 0.5, 0.2615], ["Si", 0.75, 0.75, 0.2615], ["Si", 0.125, 0.375, 0.2179], ["Si", 0.375, 0.125, 0.2179], ["Si", 0.125, 0.875, 0.2179], ["Si", 0.375, 0.625, 0.2179], ["Si", 0.625, 0.375, 0.2179], ["Si", 0.875, 0.125, 0.2179], ["Si", 0.625, 0.875, 0.2179], ["Si", 0.875, 0.625, 0.2179], ["Si", 0.0, 0.25, 0.1743], ["Si", 0.25, 0.0, 0.1743], ["Si", 0.0, 0.75, 0.1743], ["Si", 0.25, 0.5, 0.1743], ["Si", 0.5, 0.25, 0.1743], ["Si", 0.75, 0.0, 0.1743], ["Si", 0.5, 0.75, 0.1743], ["Si", 0.75, 0.5, 0.1743], ["Si", 0.125, 0.125, 0.1308], ["Si", 0.375, 0.375, 0.1308], ["Si", 0.125, 0.625, 0.1308], ["Si", 0.375, 0.875, 0.1308], ["Si", 0.625, 0.125, 0.1308], ["Si", 0.875, 0.375, 0.1308], ["Si", 0.625, 0.625, 0.1308], ["Si", 0.875, 0.875, 0.1308], ["Si", 0.9972, 0.0005, 0.0865], ["Si", 0.2478, 0.2531, 0.0865], ["Si", 0.9928, 0.5054, 0.0875], ["Si", 0.2465, 0.7523, 0.0877], ["Si", 0.4982, 0.0026, 0.0878], ["Si", 0.7531, 0.2475, 0.0898], ["Si", 0.4996, 0.5004, 0.0864], ["Si", 0.7483, 0.751, 0.0851], ["Si", 0.1139, 0.3769, 0.0453], ["Si", 0.3743, 0.1277, 0.0436], ["Si", 0.12, 0.8751, 0.0431], ["Si", 0.3675, 0.6245, 0.0441], ["Si", 0.6363, 0.3749, 0.0471], ["Si", 0.8658, 0.1207, 0.0438], ["Si", 0.6213, 0.8798, 0.0429], ["Si", 0.8703, 0.6249, 0.0399], ["Si", 0.9653, 0.2717, 0.0039], ["Si", 0.2576, 0.9908, 0.0014], ["Si", 0.0201, 0.7285, 0.9985], ["Si", 0.219, 0.5184, 0.0027], ["Si", 0.5368, 0.2264, 0.0072], ["Si", 0.7304, 0.0142, 0.9959], ["Si", 0.4613, 0.7834, 0.0056], ["Si", 0.763, 0.4783, 0.9962], ["O", 0.9992, 0.9995, 0.9126], ["O", 0.1234, 0.6242, 0.9851], ["O", 0.841, 0.5105, 0.7192], ["O", 0.1281, 0.1971, 0.892], ["O", 0.3233, 0.2961, 0.5711], ["O", 0.0055, 0.0926, 0.4733], ["O", 0.4669, 0.3479, 0.8185], ["Si", 0.2419, 0.8457, 0.5202], ["Si", 0.5719, 0.0548, 0.875], ["O", 0.6382, 0.2098, 0.7751], ["Si", 0.5171, 0.8087, 0.9125], ["O", 0.7623, 0.3624, 0.8271], ["Al", 0.4815, 0.9826, 0.5483], ["O", 0.172, 0.7852, 0.7444], ["O", 0.5143, 0.7234, 0.6338], ["O", 0.7501, 0.4496, 0.5236], ["Al", 0.1871, 0.9598, 0.7488], ["O", 0.911, 0.5854, 0.5685], ["O", 0.7917, 0.9519, 0.9523], ["Si", 0.5377, 0.1369, 0.7496], ["Si", 0.2668, 0.7786, 0.6995], ["Al", 0.8418, 0.5764, 0.518], ["Si", 0.8505, 0.8225, 0.6547], ["Si", 0.6598, 0.3641, 0.6434], ["O", 0.2652, 0.387, 0.7664], ["O", 0.948, 0.8993, 0.6272], ["O", 0.9603, 0.1443, 0.6247], ["O", 0.4069, 0.972, 0.6365], ["O", 0.3176, 0.8139, 0.4756], ["O", 0.381, 0.6857, 0.7058], ["O", 0.5819, 0.8756, 0.567], ["O", 0.0399, 0.0057, 0.7424], ["O", 0.1548, 0.0065, 0.6086], ["O", 0.2739, 0.2457, 0.4874], ["Si", 0.009, 0.0168, 0.6044], ["Si", 0.4712, 0.271, 0.5744], ["Al", 0.4222, 0.4722, 0.855], ["Si", 0.9032, 0.8896, 0.9234], ["Si", 0.9628, 0.4262, 0.7155], ["O", 0.6832, 0.0, 0.8451], ["O", 0.2831, 0.9956, 0.7894], ["O", 0.8703, 0.3793, 0.442], ["O", 0.1317, 0.5764, 0.7895], ["O", 0.4896, 0.3253, 0.9722], ["O", 0.7371, 0.8047, 0.804], ["Si", 0.6916, 0.5148, 0.7228], ["Si", 0.8758, 0.2032, 0.661], ["O", 0.4609, 0.4847, 0.9125], ["Si", 0.1361, 0.4567, 0.7591], ["O", 0.606, 0.5076, 0.8561], ["O", 0.3598, 0.8857, 0.9903], ["O", 0.7741, 0.6943, 0.4873], ["O", 0.6627, 0.5197, 0.7736], ["Si", 0.8975, 0.9919, 0.7283], ["Si", 0.6326, 0.3917, 0.5022], ["Al", 0.6276, 0.2768, 0.8273], ["O", 0.7011, 0.5255, 0.9524], ["O", 0.0106, 0.3726, 0.7629], ["O", 0.6322, 0.4037, 0.6941], ["O", 0.4931, 0.1269, 0.5696], ["O", 0.3818, 0.7888, 0.8901], ["O", 0.0152, 0.1958, 0.9631], ["O", 0.182, 0.445, 0.5271], ["O", 0.5361, 0.8616, 0.7013], ["Si", 0.4161, 0.9647, 0.8063], ["O", 0.9808, 0.5441, 0.4867], ["Si", 0.4508, 0.9725, 0.6844], ["O", 0.6743, 0.2701, 0.4731], ["O", 0.3821, 0.6041, 0.8303], ["O", 0.2651, 0.417, 0.8662], ["Si", 0.3464, 0.2885, 0.7929], ["O", 0.5298, 0.3455, 0.5346], ["Si", 0.2226, 0.3051, 0.5329], ["O", 0.5127, 0.7401, 0.9592], ["Si", 0.3505, 0.7396, 0.842], ["Si", 0.5188, 0.7199, 0.6856], ["Si", 0.7207, 0.502, 0.8216], ["O", 0.8565, 0.104, 0.6986], ["O", 0.802, 0.0058, 0.7686], ["O", 0.221, 0.7894, 0.6517], ["O", 0.5524, 0.9559, 0.914], ["O", 0.8701, 0.3756, 0.9855], ["O", 0.6294, 0.6397, 0.7041], ["Si", 0.0673, 0.0763, 0.5204], ["Si", 0.6244, 0.7874, 0.604], ["O", 0.274, 0.4389, 0.9629], ["O", 0.5221, 0.0953, 0.7003], ["O", 0.9455, 0.3233, 0.6797], ["O", 0.8811, 0.8864, 0.452], ["O", 0.8685, 0.821, 0.8782], ["O", 0.0957, 0.5028, 0.7103], ["Si", 0.812, 0.5964, 0.6063], ["O", 0.7413, 0.2397, 0.6439], ["O", 0.2015, 0.0452, 0.9566], ["O", 0.3876, 0.3848, 0.4355], ["O", 0.3118, 0.9308, 0.71], ["O", 0.8714, 0.8606, 0.7049], ["O", 0.5337, 0.3325, 0.6178], ["O", 0.2075, 0.7731, 0.8298], ["O", 0.5694, 0.4996, 0.4722], ["O", 0.3509, 0.2533, 0.9124], ["Si", 0.2464, 0.2723, 0.8746], ["O", 0.4383, 0.8209, 0.8103], ["O", 0.2664, 0.2131, 0.8272], ["O", 0.713, 0.8586, 0.6386], ["O", 0.7004, 0.6741, 0.5841], ["O", 0.4431, 0.0435, 0.8482], ["O", 0.1815, 0.6195, 0.4556], ["O", 0.3364, 0.8885, 0.5595], ["Al", 0.6103, 0.5681, 0.9096], ["O", 0.1713, 0.9731, 0.5102], ["Si", 0.3897, 0.3753, 0.9394], ["Si", 0.1178, 0.7209, 0.793], ["Al", 0.2734, 0.9058, 0.6145], ["O", 0.4925, 0.9986, 0.491], ["O", 0.9675, 0.7878, 0.9542], ["Si", 0.0876, 0.1076, 0.9306], ["O", 0.8231, 0.6041, 0.8358], ["O", 0.7475, 0.4719, 0.6246], ["O", 0.6298, 0.1242, 0.9849], ["O", 0.5499, 0.993, 0.7757], ["O", 0.9704, 0.0182, 0.5539], ["O", 0.4024, 0.1906, 0.7591], ["O", 0.1629, 0.7275, 0.5338], ["O", 0.6033, 0.198, 0.8764], ["Al", 0.1325, 0.5853, 0.5084], ["Si", 0.8521, 0.7497, 0.8323], ["O", 0.1107, 0.2066, 0.5405], ["Si", 0.6985, 0.9465, 0.7979], ["O", 0.9798, 0.7664, 0.8036], ["O", 0.8669, 0.6759, 0.6468], ["O", 0.6186, 0.7214, 0.8915]]}, "structure_after_r2scan": {"lattice_angstrom": [[10.88, 0.0, 0.0], [0.0, 10.88, 0.0], [0.0, 0.0, 31.201]], "sites_fractional": [["Si", 0.9721, 0.9895, 0.4335], ["Si", 0.2834, 0.2765, 0.4362], ["Si", 0.9737, 0.4822, 0.4348], ["Si", 0.2512, 0.7305, 0.4347], ["Si", 0.4965, 0.9917, 0.4394], ["Si", 0.7603, 0.2794, 0.4286], ["Si", 0.4955, 0.4788, 0.4273], ["Si", 0.7908, 0.7627, 0.4421], ["Si", 0.1265, 0.3751, 0.3963], ["Si", 0.3763, 0.122, 0.3949], ["Si", 0.1257, 0.8745, 0.396], ["Si", 0.3864, 0.6301, 0.3902], ["Si", 0.6285, 0.3777, 0.3823], ["Si", 0.8658, 0.1249, 0.3905], ["Si", 0.6326, 0.8662, 0.4], ["Si", 0.8805, 0.6302, 0.3912], ["Si", 0.0017, 0.2507, 0.35], ["Si", 0.2491, 0.9972, 0.3503], ["Si", 0.0054, 0.754, 0.3485], ["Si", 0.2504, 0.501, 0.35], ["Si", 0.4984, 0.2442, 0.347], ["Si", 0.7434, 0.9964, 0.3494], ["Si", 0.5075, 0.7559, 0.3489], ["Si", 0.7563, 0.5089, 0.3459], ["Si", 0.125, 0.125, 0.3051], ["Si", 0.375, 0.375, 0.3051], ["Si", 0.125, 0.625, 0.3051], ["Si", 0.375, 0.875, 0.3051], ["Si", 0.625, 0.125, 0.3051], ["Si", 0.875, 0.375, 0.3051], ["Si", 0.625, 0.625, 0.3051], ["Si", 0.875, 0.875, 0.3051], ["Si", 0.0, 0.0, 0.2615], ["Si", 0.25, 0.25, 0.2615], ["Si", 0.0, 0.5, 0.2615], ["Si", 0.25, 0.75, 0.2615], ["Si", 0.5, 0.0, 0.2615], ["Si", 0.75, 0.25, 0.2615], ["Si", 0.5, 0.5, 0.2615], ["Si", 0.75, 0.75, 0.2615], ["Si", 0.125, 0.375, 0.2179], ["Si", 0.375, 0.125, 0.2179], ["Si", 0.125, 0.875, 0.2179], ["Si", 0.375, 0.625, 0.2179], ["Si", 0.625, 0.375, 0.2179], ["Si", 0.875, 0.125, 0.2179], ["Si", 0.625, 0.875, 0.2179], ["Si", 0.875, 0.625, 0.2179], ["Si", 0.0, 0.25, 0.1743], ["Si", 0.25, 0.0, 0.1743], ["Si", 0.0, 0.75, 0.1743], ["Si", 0.25, 0.5, 0.1743], ["Si", 0.5, 0.25, 0.1743], ["Si", 0.75, 0.0, 0.1743], ["Si", 0.5, 0.75, 0.1743], ["Si", 0.75, 0.5, 0.1743], ["Si", 0.125, 0.125, 0.1308], ["Si", 0.375, 0.375, 0.1308], ["Si", 0.125, 0.625, 0.1308], ["Si", 0.375, 0.875, 0.1308], ["Si", 0.625, 0.125, 0.1308], ["Si", 0.875, 0.375, 0.1308], ["Si", 0.625, 0.625, 0.1308], ["Si", 0.875, 0.875, 0.1308], ["Si", 0.999, 0.9985, 0.0864], ["Si", 0.2494, 0.2514, 0.0864], ["Si", 0.9943, 0.5032, 0.0873], ["Si", 0.248, 0.7505, 0.0874], ["Si", 0.4993, 0.0014, 0.0876], ["Si", 0.7535, 0.2466, 0.0894], ["Si", 0.5006, 0.499, 0.0863], ["Si", 0.7499, 0.749, 0.0851], ["Si", 0.1155, 0.3737, 0.0448], ["Si", 0.3753, 0.1258, 0.0429], ["Si", 0.1211, 0.8724, 0.0423], ["Si", 0.3694, 0.6223, 0.0433], ["Si", 0.6354, 0.3727, 0.0464], ["Si", 0.8678, 0.1186, 0.0436], ["Si", 0.6224, 0.8767, 0.0428], ["Si", 0.8708, 0.6219, 0.0394], ["Si", 0.9669, 0.2687, 0.0035], ["Si", 0.2602, 0.9873, 0.001], ["Si", 0.0227, 0.7232, 0.9982], ["Si", 0.221, 0.5147, 0.0025], ["Si", 0.5393, 0.2216, 0.0064], ["Si", 0.7324, 0.0104, 0.9962], ["Si", 0.463, 0.7816, 0.0048], ["Si", 0.7643, 0.4735, 0.9961], ["O", 0.0002, 0.9941, 0.913], ["O", 0.1256, 0.6194, 0.9837], ["O", 0.8434, 0.5012, 0.7171], ["O", 0.1276, 0.1896, 0.8905], ["O", 0.3243, 0.2871, 0.5694], ["O", 0.0067, 0.0847, 0.4725], ["O", 0.4662, 0.3397, 0.8168], ["Si", 0.2421, 0.8358, 0.5194], ["Si", 0.5754, 0.0488, 0.8733], ["O", 0.6383, 0.2031, 0.7738], ["Si", 0.5199, 0.7997, 0.9112], ["O", 0.7681, 0.3539, 0.8237], ["Al", 0.4815, 0.9738, 0.5466], ["O", 0.1732, 0.7747, 0.7433], ["O", 0.5131, 0.7149, 0.6325], ["O", 0.7506, 0.4421, 0.523], ["Al", 0.1887, 0.9498, 0.7478], ["O", 0.9104, 0.5786, 0.5669], ["O", 0.7928, 0.9465, 0.9523], ["Si", 0.5391, 0.1284, 0.7485], ["Si", 0.2687, 0.7684, 0.6987], ["Al", 0.8416, 0.5692, 0.5161], ["Si", 0.8494, 0.8127, 0.6532], ["Si", 0.6613, 0.3535, 0.6418], ["O", 0.2663, 0.3764, 0.7636], ["O", 0.9473, 0.8909, 0.6264], ["O", 0.9639, 0.1351, 0.6229], ["O", 0.407, 0.9619, 0.6358], ["O", 0.3175, 0.8059, 0.4749], ["O", 0.3826, 0.6754, 0.7049], ["O", 0.5815, 0.8666, 0.5657], ["O", 0.0416, 0.9942, 0.7398], ["O", 0.1557, 0.9939, 0.6078], ["O", 0.2704, 0.2362, 0.4859], ["Si", 0.0104, 0.0061, 0.6029], ["Si", 0.4717, 0.261, 0.5732], ["Al", 0.4198, 0.4622, 0.8536], ["Si", 0.9046, 0.8841, 0.9237], ["Si", 0.9641, 0.4159, 0.7135], ["O", 0.6869, 0.9966, 0.8429], ["O", 0.2846, 0.9864, 0.7883], ["O", 0.8697, 0.3751, 0.4413], ["O", 0.1329, 0.5659, 0.7873], ["O", 0.4942, 0.3146, 0.969], ["O", 0.7403, 0.7984, 0.8033], ["Si", 0.6941, 0.5048, 0.7211], ["Si", 0.8776, 0.1928, 0.6588], ["O", 0.4603, 0.4764, 0.9103], ["Si", 0.1369, 0.4459, 0.7571], ["O", 0.6114, 0.4917, 0.8549], ["O", 0.3623, 0.8834, 0.988], ["O", 0.7739, 0.6877, 0.4858], ["O", 0.6669, 0.5131, 0.7721], ["Si", 0.8987, 0.9816, 0.7263], ["Si", 0.6337, 0.3839, 0.5012], ["Al", 0.6305, 0.2722, 0.8259], ["O", 0.7012, 0.5183, 0.9518], ["O", 0.0117, 0.3619, 0.7608], ["O", 0.6357, 0.3922, 0.6928], ["O", 0.4927, 0.1165, 0.5693], ["O", 0.3841, 0.7808, 0.8888], ["O", 0.0175, 0.1951, 0.9621], ["O", 0.1805, 0.4354, 0.526], ["O", 0.5377, 0.851, 0.7003], ["Si", 0.4181, 0.9572, 0.8052], ["O", 0.9808, 0.5378, 0.4853], ["Si", 0.4526, 0.9623, 0.6834], ["O", 0.6746, 0.2635, 0.4716], ["O", 0.3892, 0.5959, 0.8284], ["O", 0.2619, 0.4105, 0.863], ["Si", 0.3467, 0.2793, 0.7913], ["O", 0.5326, 0.3345, 0.5338], ["Si", 0.2216, 0.2955, 0.5316], ["O", 0.517, 0.7374, 0.9586], ["Si", 0.3551, 0.7306, 0.8408], ["Si", 0.5196, 0.7097, 0.6843], ["Si", 0.7255, 0.4937, 0.8201], ["O", 0.8583, 0.0931, 0.6961], ["O", 0.8043, 0.998, 0.7667], ["O", 0.2232, 0.779, 0.6509], ["O", 0.5569, 0.9466, 0.9111], ["O", 0.8712, 0.3715, 0.9846], ["O", 0.6305, 0.6282, 0.7018], ["Si", 0.0677, 0.0666, 0.5194], ["Si", 0.6232, 0.7778, 0.6025], ["O", 0.2775, 0.4339, 0.9627], ["O", 0.5238, 0.0851, 0.6993], ["O", 0.9464, 0.3127, 0.6779], ["O", 0.8821, 0.8804, 0.4518], ["O", 0.8701, 0.816, 0.8778], ["O", 0.0969, 0.4917, 0.7082], ["Si", 0.8112, 0.5867, 0.6045], ["O", 0.7433, 0.2293, 0.6415], ["O", 0.2033, 0.0428, 0.9562], ["O", 0.3844, 0.3847, 0.4379], ["O", 0.3138, 0.92, 0.7093], ["O", 0.8696, 0.85, 0.7035], ["O", 0.5343, 0.3224, 0.6168], ["O", 0.2115, 0.7609, 0.8283], ["O", 0.5702, 0.4935, 0.4721], ["O", 0.3494, 0.2498, 0.9101], ["Si", 0.2437, 0.2662, 0.8728], ["O", 0.4413, 0.8137, 0.8092], ["O", 0.2648, 0.2056, 0.8255], ["O", 0.7123, 0.8487, 0.637], ["O", 0.6978, 0.6632, 0.5831], ["O", 0.4466, 0.038, 0.8464], ["O", 0.1819, 0.6125, 0.4546], ["O", 0.3375, 0.8781, 0.5586], ["Al", 0.6116, 0.5557, 0.9081], ["O", 0.1718, 0.9634, 0.5099], ["Si", 0.3907, 0.3684, 0.9386], ["Si", 0.1196, 0.71, 0.7921], ["Al", 0.2754, 0.8944, 0.6133], ["O", 0.4914, 0.9925, 0.4898], ["O", 0.9684, 0.7801, 0.9534], ["Si", 0.0882, 0.1035, 0.9305], ["O", 0.8251, 0.5975, 0.8349], ["O", 0.7488, 0.4617, 0.6231], ["O", 0.6319, 0.1192, 0.9837], ["O", 0.5523, 0.9845, 0.7744], ["O", 0.9707, 0.0069, 0.5528], ["O", 0.4031, 0.1807, 0.7578], ["O", 0.1635, 0.7175, 0.5332], ["O", 0.6057, 0.1923, 0.8747], ["Al", 0.1324, 0.5762, 0.5069], ["Si", 0.8543, 0.7434, 0.8322], ["O", 0.1116, 0.1957, 0.5405], ["Si", 0.7014, 0.9398, 0.7964], ["O", 0.9826, 0.7572, 0.8033], ["O", 0.866, 0.6665, 0.6451], ["O", 0.617, 0.7086, 0.8894]]}, "definitions": "The barrier for holes is the channel's valence edge less the insulator's, and that for electrons is the insulator's conduction edge less the channel's. By our own rule, the glass's valence edge passes over one filled level for every 20 anions, which in oxides usually puts it 0.2 to 0.7 eV under the highest, and with nitrogen can put it further. Its conduction edge passes over up to as many empty levels that are spread over fewer than ten atoms.", "run_times": ["r²SCAN and HSE06 on the channel's crystal in our DFT code (8 atoms): 26 s on 16 vCPUs (Intel Xeon).", "melt, quench and vibrations of the glass with PET-MAD, 6 runs (116 atoms): 2,184 to 2,346 s each on 4 vCPUs (AMD EPYC).", "r²SCAN relaxation of the glass in our DFT code, 6 runs (116 atoms): 107 to 225 s each on 16 vCPUs (AMD EPYC, Intel Xeon).", "levels of the glass in our DFT code, once with HSE06 and twice with dielectric-dependent PBE0, 6 runs (116 atoms): 189 to 423 s each on 16 vCPUs (AMD EPYC).", "melt and quench of the insulator on the channel with PET-MAD, 10 runs (220 atoms): 942 to 1,181 s each on 16 vCPUs (AMD EPYC).", "r²SCAN relaxation of the stack in our DFT code, 10 runs (220 atoms): 77 to 316 s each on 16 vCPUs (AMD EPYC, Intel Xeon)."]}